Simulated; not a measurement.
{"formula": "Zr2C", "space_group": "P-3m1", "property": "Bader charges", "method": {"name": "r²SCAN, with Bader's analysis of the density", "program": "our DFT code", "known_error": "In our tests on over 100 crystals, our DFT code's and VASP's mean charges of an element differed by 0.01 e in the median, and by about 0.3 e at most, in perchlorates, where our DFT code's match a calculation with all the electrons."}, "notes": ["A Bader charge is not an oxidation state: in a salt it's usually smaller, and in an alloy it also counts how the atoms share the space.", "Our own script averages the atoms' charges, and gives any maximum of the density on a bond between two like atoms of a non-metal or metalloid to those atoms.", "Electrons between the atoms, as in an electride, count as an atom's unless the density has a maximum there."], "caution": "The crystal's structure or ground state is in some doubt; see the notes after the results.", "values": {"mean_charges_e": {"Zr": 1.12, "C": -2.23}, "mean_basin_volumes_Å3": {"Zr": 18.7, "C": 14.8}}, "structure": {"cell": {"a": 3.324, "c": 5.458}, "sites": [["Zr", "2d", "1/3", "2/3", 0.2324], ["C", "1a", 0, 0, 0]], "relaxed_in": "r²SCAN", "starting_structure": "a calculated one, made by putting other elements into a structure from the Materials Project or the Crystallography Open Database and relaxing it with the learned potential PET-OMat"}, "ground_state": {"method": "r²SCAN", "program": "our DFT code", "energy_above_hull_meV_per_atom": 45, "magnetic_order": "antiferromagnetic"}, "notes_on_the_results": {"notes": ["The remaining notes are on the crystal's structure and ground state.", "The crystal lies 45 meV per atom above another structure of this formula, one built by analogy with a form of Ti₂C, in space group Fd-3m.", "Only some starts reach its moments, and DFT often gives such a metal moments that the real one lacks, so this one's may not be real."]}, "run_times": {"this_property": ["Our DFT code, r²SCAN single point with Bader charges, 2 runs (3 atoms, 4,356 k-points, spin-polarised): 92 s to 2.0 min each on 4 vCPUs (AMD EPYC)."]}}